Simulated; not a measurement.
{"formula": "La2Pd4AgSn3", "space_group": "P-4m2", "property": "electric field gradients and quadrupole couplings", "method": {"name": "r²SCAN", "program": "our DFT code", "known_error": "In our tests on 74 crystals, 83 quadrupole couplings of various elements lay typically 10% from the measured ones, and within 25% four times in five, though small ones can be far off."}, "notes": ["The gradients are for atoms at rest. Vzz is the tensor's principal value of largest size. A coupling is the size of eQVzz/h, for the isotope's tabulated quadrupole moment Q (Stone, IAEA, INDC(NDS)-0833, 2021). A site's number counts its element's sites in the structure's order.", "Spin–orbit coupling is left out, which can move the gradients at and beside Sn. In our tests it moved some heavy elements' by next to nothing, and Bi's in Bi₂Se₃ by over half."], "caution": "Some of these results are doubtful; see the notes after them.", "structure": {"cell": {"a": 4.608, "c": 10.556}, "sites": [["La", "2g", 0, 0.5, 0.251], ["Pd", "1a", 0, 0, 0], ["Pd", "1b", 0.5, 0.5, 0], ["Pd", "2g", 0, 0.5, 0.6301], ["Ag", "1c", 0.5, 0.5, 0.5], ["Sn", "1d", 0, 0, 0.5], ["Sn", "2g", 0, 0.5, 0.8743]], "relaxed_in": "r²SCAN", "starting_structure": "a calculated one from the Alexandria database"}, "values": {"sites": {"La": {"Vzz_1e21_V_per_m2": -3.21, "asymmetry": 0.21, "Vzz_axis": "at right angles to c", "isotope": "139La", "quadrupole_coupling_size_MHz": 16.0, "highest_NQR_line_MHz": 3.41}, "Pd1": {"Vzz_1e21_V_per_m2": 1.7, "asymmetry": 0.0, "isotope": "105Pd", "quadrupole_coupling_size_MHz": 27.1, "highest_NQR_line_MHz": 8.13}, "Pd2": {"Vzz_1e21_V_per_m2": 1.71, "asymmetry": 0.0, "isotope": "105Pd", "quadrupole_coupling_size_MHz": 27.3, "highest_NQR_line_MHz": 8.2}, "Pd3": {"Vzz_1e21_V_per_m2": 4.88, "asymmetry": 0.75, "isotope": "105Pd", "quadrupole_coupling_size_MHz": 77.9, "highest_NQR_line_MHz": 21.5}, "Ag": {"Vzz_1e21_V_per_m2": 7.56, "asymmetry": 0.0}, "Sn1": {"Vzz_1e21_V_per_m2": -3.78, "asymmetry": 0.0}, "Sn2": {"Vzz_1e21_V_per_m2": 1.05, "asymmetry": 0.08}}}, "ground_state": {"method": "r²SCAN", "program": "our DFT code", "energy_above_hull_meV_per_atom": 26, "magnetic_order": "none"}, "notes_on_the_results": {"notes": ["The gradient at Pd1, Pd2 and Pd3 is what is left of large parts that cancel. In our repeats of gradients over 0.3 × 10²¹ V/m² that passed our other checks, our DFT code's and VASP's sizes differed by over a quarter at 3 of 36 sites of Pd and 12 of 55 of Pt.", "At Pd1, Pd2, Pd3, Ag, Sn1 and Sn2, a coarser mesh of k-points may change the gradient by up to a quarter, or by 0.04 × 10²¹ V/m² where it is small."]}, "run_times": {"this_property": ["Our DFT code, r²SCAN single point with electric field gradients (10 atoms, 1,800 k-points): 35 s on 16 vCPUs (AMD EPYC).", "Our DFT code, r²SCAN single point with electric field gradients (10 atoms, 784 k-points): 64 s on 4 vCPUs (AMD EPYC).", "Together these used 14 vCPU-minutes."]}}